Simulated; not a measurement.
{"formula": "Na3ScU2S6", "space_group": "C2/m", "property": "magnetic ground state among collinear orders", "method": {"name": "r²SCAN", "program": "dft", "known_error": "On compounds of Ce, Yb and the actinides in our tests, it told rightly whether a magnet has a net moment or is an antiferromagnet in 29 of 41, and gave moments to 30 of 43 that have no magnetic order. Its competing phases and elements may have used any of our builds. Put on one zero, their energies agreed within 0.13 meV per atom in nine of ten, but about one magnetic run in fifty ended in another state."}, "notes": ["The moments are spins alone, and a site's is that within a sphere whose radius is about 0.4 of its atom's shortest bond.", "The values with spin–orbit coupling rest on a further run, with no atom moved and the spins started along c. All the others leave it out. A small change in an actinide's spin doesn't show that the coupling matters little.", "The polarisation is averaged over about 0.1 eV.", "A partly filled 5f shell has several states in r²SCAN, and a calculation can end in one that is up to 0.1 eV per atom above the lowest, with another gap and another ranking of the magnetic orders.", "The moments on uranium are the spins alone, without the orbital moment, which opposes the spin and is usually as large or larger. The real moments on uranium, and their order, may be quite different, or they may vanish.", "r²SCAN can give a metal moments that are too large, or that the real one lacks, and can choose the wrong order."], "caution": "Some of these results are doubtful; see the notes after them.", "structure": {"cell": {"a": 6.877, "b": 11.917, "c": 7.031, "beta": 109.06}, "sites": [["Na", "2a", 0, 0, 0], ["Na", "4g", 0, 0.3341, 0], ["Sc", "2d", 0, 0.5, 0.5], ["U", "4h", 0, 0.1668, 0.5], ["S", "4i", 0.2593, 0, 0.7267], ["S", "8j", 0.2348, 0.3417, 0.7294]], "relaxed_in": "r²SCAN", "starting_structure": "a calculated one from the Alexandria database"}, "values": {"magnetic_order": "ferromagnetic", "kind_of_order_is_decided_in_this_method": false, "net_moment_μB_per_formula_unit": 6.0, "magnetisation_T": 0.26, "site_moments_μB": {"Sc": 0.15, "U": 2.5}, "spin_polarisation_at_fermi_level_percent": 100, "whole_band_gap_of_the_insulating_spin_eV": 2.99, "with_spin_orbit": {"sizes_of_spin_moments_μB": {"Sc": 0.17, "U": 2.35}, "net_spin_moment_μB_per_formula_unit": 5.77}, "without_it_on_the_same_k_points": {"sizes_of_spin_moments_μB": {"Sc": 0.15, "U": 2.5}, "net_spin_moment_μB_per_formula_unit": 6.0}, "list_of_orders_from_another_structure_or_filling": [{"order": "spins opposed in half of the U–U pairs at 3.97 Å, none at 4.00 Å and 1/4 at 7.01 Å", "energy_meV_per_magnetic_atom": -25}, {"order": "spins opposed in half of the U–U pairs at 3.97 Å, none at 4.00 Å and 3/4 at 7.01 Å", "energy_meV_per_magnetic_atom": -15.0}, {"order": "spins opposed in half of the U–U pairs at 3.97 Å, all at 4.00 Å and 1/4 at 7.01 Å", "energy_meV_per_magnetic_atom": -13.5}, {"order": "spins opposed in half of the U–U pairs at 3.97 Å, all at 4.00 Å and 3/4 at 7.01 Å", "energy_meV_per_magnetic_atom": -13.4}, {"order": "parallel spins", "energy_meV_per_magnetic_atom": 0}, {"order": "spins opposed in all of the U–U pairs at 3.97 Å, none at 4.00 Å and half at 7.01 Å", "energy_meV_per_magnetic_atom": 1.0}]}, "ground_state": {"method": "r²SCAN", "program": "dft", "energy_above_hull_meV_per_atom": 15}, "notes_on_the_results": {"notes": ["By their coarse meshes of k-points, the list's energies can be several meV off.", "The magnetic order is undecided, since an order that lay near or below parallel spins in rougher runs has no final run on this structure. The values are for the lowest that has one.", "This is the lowest state found from 13 collinear starts. The list's distances and energies, per U, are from rougher runs with fewer k-points, on the structure to which parallel spins first relaxed. With the two compared states relaxed and with the full k-points, the best other state lies 21 meV per U higher. The list leaves out further states, from +1.5 up.", "Parallel spins gain 46 meV per U by a distortion that changes the crystal's symmetry, to which an opposed order led. Much of that gain may come from another filling of the f orbitals, and not from the atoms' moves.", "Another order, which lay 15.0 meV per U below parallel spins in the rougher runs, has no final run on this state's structure. So their lead may be smaller.", "The list is from before parallel spins gained 46 meV per U, so its differences hold much of that gain, and aren't couplings of the spins.", "It is a half-metal, with its gap in the minority spin. r²SCAN puts the filled 5f levels of uranium too high and the empty ones too low, which can close a gap, and then makes its magnetic order and spin polarisation unreliable.", "The ground state's bands, in r²SCAN, touch or overlap only slightly, and that functional can close a real gap.", "Spin–orbit coupling takes the ground state's density of states at the Fermi level from 0.08 to 0.00 per eV per atom."]}}